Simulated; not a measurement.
{"formula": "NaAc3Mn2O9", "space_group": "P-3m1", "property": "refractive index and optical absorption", "method": {"name": "r²SCAN+U by independent particles, moved to HSE06's gap, without excitons, local fields, phonons or spin–orbit coupling", "program": "dft", "known_error": "We have no test on magnets, and in our tests on 54 other crystals with direct gaps over 1.2 eV, it missed the refractive index measured below the gap by 3% on average."}, "notes": ["In a magnet one shift for all transitions is crude, and those within an ion's own shell, which colour many such crystals, are missing.", "Spin–orbit coupling, which is left out, narrows the band gap by an estimated 0.10 eV, and may move the onsets by as much.", "The onsets share the error of HSE06's gap. In our tests on 44 magnetic insulators of 3d metals, HSE06 missed the measured gap, mostly an edge of absorption, by 0.7 eV on average, and was usually too wide.", "The remaining notes are on the crystal's structure and ground state.", "In our tests on oxides, the gap in r²SCAN with a U missed measured ones by 0.5 eV on average, and was about as often too wide as too narrow.", "r²SCAN+U can choose the wrong magnetic order, or give one to a crystal that really has none."], "structure": {"cell": {"a": 5.587, "c": 6.879}, "sites": [["Na", "1a", 0, 0, 0], ["Mn", "2d", "1/3", "2/3", 0.3348], ["Ac", "1b", 0, 0, 0.5], ["Ac", "2d", "1/3", "2/3", 0.8377], ["O", "3f", 0.5, 0, 0.5], ["O", "6i", 0.1782, 0.8218, 0.1838]], "relaxed_in": "r²SCAN+U (U = 1.7 eV on Mn)", "starting_structure": "a calculated one from the Alexandria database"}, "values": {"refractive_index_at_long_wavelengths": 2.22, "electronic_permittivity": 4.91, "refractive_index_at_589_nm": 2.29, "refractive_index_at_589_nm_by_polarisation": {"across c": 2.29, "along c": 2.28}, "birefringence_at_long_wavelengths": 0.014, "birefringence_at_589_nm": 0.016, "abbe_number": 23, "onset_of_direct_absorption_at_1_per_μm_eV": 4.38, "onset_above_band_gap_eV": 0.42, "onset_of_direct_absorption_at_10_per_μm_eV": 4.49, "direct_absorption_at_589_nm_per_μm": 0, "efficiency_of_an_ideal_solar_cell_0.5_μm_thick_by_direct_absorption_percent": 0.0}, "ground_state": {"method": "r²SCAN+U", "program": "dft", "energy_above_hull_meV_per_atom": 0, "magnetic_order": "antiferromagnetic"}, "notes_on_the_results": {"notes": ["Every transition is moved up by 1.17 eV, which makes the least direct gap 4.21 eV, as in HSE06. The band gap in HSE06 is 3.96 eV, and without phonons nothing is absorbed between the two.", "The transition across r²SCAN+U's least direct gap, at K, is weak: its Kane energy 2|p|²/m is 0.04 eV, as a mean over polarisations (0.00 across c and 0.11 along c). The first transition at that point whose mean Kane energy is 1 eV or more lies 2.10 eV higher.", "Some polarisation reaches 1 per μm at 4.28 eV, and at 4.41 eV all of them do, a spread of 0.13 eV. By axis, it is first reached at 4.41 eV across c and 4.28 eV along c.", "Up to 11 eV, the mean ε₂, smoothed by 0.1 eV, has peaks of 5.7 at 4.7 eV, 4.6 at 6.6 eV and 6.9 at 9.5 eV."]}, "run_times": {"this_property": ["HSE06 single point with band energies (15 atoms, 36 k-points, bands at 3 k-points, spin-polarised): 71 s on 32 vCPUs (Intel Xeon).", "r²SCAN+U single point with independent-particle optics, 2 runs (15 atoms, 288 k-points, spin-polarised): 50 s (1 k-point for the optics, 70 empty bands) and 13 min (88 empty bands, k·p interpolation between the k-points) on 16 vCPUs (Intel Xeon).", "Together these used 4.3 vCPU-hours."]}}